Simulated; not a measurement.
{"formula": "KAgCrBr6", "space_group": "P312", "property": "relaxed structure and formation energy", "method": {"name": "r²SCAN+U+rVV10 (U = 1 eV on Cr)", "program": "dft", "known_error": "On oxides and halides with a U in our tests, it missed measured formation enthalpies by 0.03 eV per atom and volumes by 2% on average. Its competing phases and elements may have used any of our builds. Put on one zero, their energies agreed within 0.13 meV per atom in nine of ten, but about one magnetic run in fifty ended in another state."}, "notes": ["A learned potential took the relaxation's first steps, and DFT finished it. No distortion of lower symmetry was looked for, except any that an order of spins or orbitals brings, so the crystal may be unstable against one.", "The hull is built from a list of measured and predicted phases of these elements, in the same method. Most of those were relaxed by a learned potential and then loosely by DFT, which in a few left the potential's cell as it was.", "The energies of the metals with a U, and of O₂, F₂ and Cl₂, each have a shift that is fitted to measured formation enthalpies.", "The states at the Fermi level are averaged over about 0.1 eV.", "The formation energy is relative to bcc K, fcc Ag, Cr's fitted energy and solid Br₂.", "Our list of phases has no other structure of this formula, so none was compared.", "r²SCAN+U+rVV10 can choose the wrong magnetic order, or give one to a crystal that really has none."], "caution": "Some of these results are doubtful; see the notes after them.", "values": {"formation_energy_eV_per_atom": -0.925, "energy_above_hull_meV_per_atom": 81, "band_gap_eV": 0.0, "states_at_fermi_level_per_eV_per_atom": 0.81, "unenhanced_sommerfeld_coefficient_mJ_per_K2_per_mol_of_atoms": 1.92, "density_g_per_cm3": 4.06, "volume_Å3_per_atom": 30.85, "magnetic_order": "ferrimagnetic", "kind_of_order_is_decided_in_this_method": true, "net_moment_μB_per_formula_unit": 2.0, "dimensions_of_bonding": 3, "is_polar": false, "nearest_neighbours_Å": {"Cr–Br": 2.52, "Ag–Br": 2.73, "K–Br": 3.2}, "neighbours": {"K": "6 Br at 3.20 Å [KBr₆ octahedron, angles 87 to 96°]", "Ag": "6 Br at 2.73 Å [AgBr₆ octahedron, angles 78 to 97°]", "Cr": "6 Br at 2.52 Å [CrBr₆ octahedron, angles 87 to 97°]", "Br": "1 Cr at 2.52 Å, 1 Ag at 2.73 Å (Cr–Br–Ag 98°) and 1 K at 3.20 Å"}, "shortest_distances_of_other_pairs_Å": {"Ag–Cr": 3.95}, "lowest_mixture_of_other_formulas": [{"formula": "KAgBr3", "space_group": "Pnma", "share_of_atoms": 0.556, "formation_energy_eV_per_atom": -1.013, "structure_is_from": "Alexandria"}, {"formula": "CrBr3", "space_group": "R-3", "share_of_atoms": 0.444, "formation_energy_eV_per_atom": -0.996, "structure_is_from": "the Materials Project"}], "energy_above_that_mixture_meV_per_atom": 81}, "structure": {"cell": {"a": 6.847, "c": 6.838}, "sites": [["K", "1a", 0, 0, 0], ["Ag", "1d", "1/3", "2/3", 0.5], ["Cr", "1f", "2/3", "1/3", 0.5], ["Br", "6l", 0.3843, 0.0244, 0.7171]], "relaxed_in": "r²SCAN+U+rVV10 (U = 1 eV on Cr)", "before_relaxation": {"source": "a calculated one from the Alexandria database", "space_group": "P312", "cell": {"a": 6.983, "c": 7.123}, "sites": [["K", "1a", 0, 0, 0], ["Ag", "1d", "1/3", "2/3", 0.5], ["Cr", "1f", "2/3", "1/3", 0.5], ["Br", "6l", 0.3867, 0.0301, 0.7063]]}}, "notes_on_the_results": {"notes": ["Through its 6 Br, Ag shares edges with 3 Cr. Through its 6 Br, Cr shares edges with 3 Ag. That count leaves out K.", "Occupations of the d shells' natural orbitals, out of 1 for each spin, with U = 1 eV on Cr: Cr, majority 0.99 × 2, 0.98, 0.42 × 2 and minority 0.25 × 2, 0.07 × 3.", "The electrons with a U may settle in several states, and this is the lowest that a search found in this cell.", "The crystal comes out as a metal with its U, which suits insulators: a U favours moments, and an order of charges or orbitals that would open a gap can be missed."]}, "run_times": {"relaxation_and_ground_state": ["The learned potential PET-OMat, first guess at the structure, which DFT may not use (9 atoms): 12 s on 4 vCPUs (AMD EPYC).", "r²SCAN+U+rVV10 single point, 20 runs (9 atoms, spin-polarised): from 12 s (3×3×3 k-mesh, light settings) to 70 s (4×4×4 k-mesh) on 4 vCPUs (Intel Xeon), summing to 12 min.", "r²SCAN+U+rVV10 single point, 11 runs (spin-polarised): from 6 s (18 atoms, 48 k-points, light settings) to 35 s (9 atoms, 8×8×8 k-mesh) on 16 vCPUs, summing to 3.1 min.", "r²SCAN+U+rVV10 search for the lowest filling of the orbitals, 2 runs (9 atoms, 12 k-points, spin-polarised, light settings): 42 to 62 s each on 4 vCPUs (Intel Xeon).", "r²SCAN+U+rVV10 relaxation (9 atoms, 150 k-points, spin-polarised, 6 steps): 17 s on 16 vCPUs (Intel Xeon).", "r²SCAN+U+rVV10 single point (9 atoms, 81 k-points, light settings): 32 s on 4 vCPUs (Intel Xeon).", "r²SCAN+U+rVV10 single point with band energies, 2 runs (9 atoms, 8×8×8 k-mesh, spin-polarised): 22 s (bands at 18 k-points) and 37 s (bands at 116 k-points) on 16 vCPUs (Intel Xeon).", "Together these used 2.1 vCPU-hours."]}}